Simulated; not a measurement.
{"material": "amorphous SrZrO₃ on GaN", "family": "amorphous insulators on GaN and silicon carbide", "design": {"channel": "GaN", "host": "Sr", "guest": "Zr", "share": 0.5, "nitrogen": 0}, "what": "one periodic stack of amorphous SrZrO₃ and GaN(0001), with two interfaces", "formula": "Ga120Sr21Zr21H18N120O72", "method": "Quenched from the melt with the learned potential PET-MAD, and partly relaxed in r²SCAN with the channel's inner planes held. The barriers use this stack's line-up, HSE06 edges for the channel, and dielectric-dependent PBE0 edges for the vibrating glass. The channel is two mirrored halves, whose backs are capped with hydrogen and face each other across a gap.", "check_against_measurements": {"summary": "Barriers for holes were compared with 18 photoemission values from three groups, mostly of simple oxides on GaN. A change of insulator within one group's values was 0.63 eV off, against 1.03 eV for predicting no change, but among the metal oxides alone it was hardly better than predicting no change. Barriers for electrons failed the same check (1.6 eV off, no better than no change), and oxynitrides, the interface's own dipole and the other properties are unchecked.", "properties": {"barrier for holes": {"bar": "missed, with an error in a change of 0.63 eV, where 0.5 was allowed and predicting no change gives 1.03", "least_change_taken_as_resolved": "0.65 eV"}}, "failed": {"barrier for electrons": "an error in a change of 1.63 eV, against a bar of 0.50 and 1.60 for predicting no change"}}, "known_limit": "Against 12 measured cases on GaN and SiC, ten of this method's conduction edges were within about 0.8 eV, as often high as low. MgO's was about 3 eV too low, and that of an oxide of Al and Ti 1.5 eV too high. So a change in the barrier for electrons between insulators was no better than predicting none.", "caveats": ["By our own rule, a cell is partly crystallised if its cations' strongest Bragg peak is over half a perfect crystal's. Glassy ones have 0.15 to 0.4 of it, and some lie between.", "The hybrid's gaps of these glasses can miss those of real films by about 2 eV either way. Silica's is 9.9 eV against a measured 8.9 (Afanas'ev and Stesmans, 2000), and MgO's barriers on GaN are 2.3 eV for holes and 0.1 for electrons, against a measured 1.2 and 2.8 (Supardan and colleagues, 2019)."], "against_photoemission": "This very pair wasn't compared. In the check's ZrO₂ on GaN, the insulator's conduction edge over the channel's valence edge is 0.32 eV below one group's measured value, and the barrier for holes is 0.75 eV above one group's measured value. This design may miss by another amount.", "quench_ps": 13.8, "partly_crystallised": false, "strongest_bragg_peak_of_the_cations": 0.222, "barriers_ev": {"electrons": 1.292, "holes": 1.161}, "r2scan_gap_at_one_k_point_ev": 2.356, "largest_force_left_ev_angstrom": 0.119, "structure_from_learned_potential": {"lattice_angstrom": [[9.567, 5.524, 0.0], [-9.567, 5.524, 0.0], [0.0, 0.0, 47.909]], "sites_fractional": [["Ga", 0.0088, 0.5065, 0.586], ["Ga", 0.1717, 0.8381, 0.5855], ["Ga", 0.0035, 0.0034, 0.5863], ["Ga", 0.1674, 0.3361, 0.5884], ["Ga", 0.3377, 0.6688, 0.5858], ["Ga", 0.3356, 0.1672, 0.5862], ["Ga", 0.5019, 0.5019, 0.5855], ["Ga", 0.6682, 0.8319, 0.5831], ["Ga", 0.5028, 0.0022, 0.5866], ["Ga", 0.669, 0.3336, 0.5767], ["Ga", 0.8382, 0.673, 0.5879], ["Ga", 0.8382, 0.1756, 0.5858], ["N", 0.1729, 0.6722, 0.5721], ["N", 0.3371, 0.0029, 0.572], ["N", 0.17, 0.1712, 0.5733], ["N", 0.3342, 0.5004, 0.5728], ["N", 0.5019, 0.836, 0.572], ["N", 0.5018, 0.3353, 0.5718], ["N", 0.6708, 0.6649, 0.5717], ["N", 0.8355, 0.005, 0.573], ["N", 0.669, 0.1668, 0.5712], ["N", 0.8378, 0.5035, 0.5734], ["N", 0.0032, 0.8358, 0.5724], ["N", 0.0048, 0.3388, 0.5721], ["Ga", 0.1681, 0.6679, 0.5315], ["Ga", 0.3336, 0.0002, 0.5316], ["Ga", 0.1667, 0.1677, 0.5322], ["Ga", 0.3323, 0.4996, 0.532], ["Ga", 0.4994, 0.8333, 0.5314], ["Ga", 0.4976, 0.3333, 0.5305], ["Ga", 0.6674, 0.6657, 0.5313], ["Ga", 0.8341, 0.0007, 0.5318], ["Ga", 0.6668, 0.1638, 0.5303], ["Ga", 0.8368, 0.5036, 0.531], ["Ga", 0.0007, 0.8341, 0.5318], ["Ga", 0.0012, 0.334, 0.5317], ["N", 0.0, 0.5, 0.5181], ["N", 0.1667, 0.8333, 0.5181], ["N", 0.0, 0.0, 0.5181], ["N", 0.1667, 0.3333, 0.5181], ["N", 0.3333, 0.6667, 0.5181], ["N", 0.3333, 0.1667, 0.5181], ["N", 0.5, 0.5, 0.5181], ["N", 0.6667, 0.8333, 0.5181], ["N", 0.5, 0.0, 0.5181], ["N", 0.6667, 0.3333, 0.5181], ["N", 0.8333, 0.6667, 0.5181], ["N", 0.8333, 0.1667, 0.5181], ["Ga", 0.0, 0.5, 0.4772], ["Ga", 0.1667, 0.8333, 0.4772], ["Ga", 0.0, 0.0, 0.4772], ["Ga", 0.1667, 0.3333, 0.4772], ["Ga", 0.3333, 0.6667, 0.4772], ["Ga", 0.3333, 0.1667, 0.4772], ["Ga", 0.5, 0.5, 0.4772], ["Ga", 0.6667, 0.8333, 0.4772], ["Ga", 0.5, 0.0, 0.4772], ["Ga", 0.6667, 0.3333, 0.4772], ["Ga", 0.8333, 0.6667, 0.4772], ["Ga", 0.8333, 0.1667, 0.4772], ["N", 0.1667, 0.6667, 0.4639], ["N", 0.3333, 1.0, 0.4639], ["N", 0.1667, 0.1667, 0.4639], ["N", 0.3333, 0.5, 0.4639], ["N", 0.5, 0.8333, 0.4639], ["N", 0.5, 0.3333, 0.4639], ["N", 0.6667, 0.6667, 0.4639], ["N", 0.8333, 1.0, 0.4639], ["N", 0.6667, 0.1667, 0.4639], ["N", 0.8333, 0.5, 0.4639], ["N", 0.0, 0.8333, 0.4639], ["N", 1.0, 0.3333, 0.4639], ["Ga", 0.1667, 0.6667, 0.423], ["Ga", 0.3333, 1.0, 0.423], ["Ga", 0.1667, 0.1667, 0.423], ["Ga", 0.3333, 0.5, 0.423], ["Ga", 0.5, 0.8333, 0.423], ["Ga", 0.5, 0.3333, 0.423], ["Ga", 0.6667, 0.6667, 0.423], ["Ga", 0.8333, 1.0, 0.423], ["Ga", 0.6667, 0.1667, 0.423], ["Ga", 0.8333, 0.5, 0.423], ["Ga", 0.0, 0.8333, 0.423], ["Ga", 1.0, 0.3333, 0.423], ["N", 0.0, 0.5, 0.4097], ["N", 0.1667, 0.8333, 0.4097], ["N", 0.0, 0.0, 0.4097], ["N", 0.1667, 0.3333, 0.4097], ["N", 0.3333, 0.6667, 0.4097], ["N", 0.3333, 0.1667, 0.4097], ["N", 0.5, 0.5, 0.4097], ["N", 0.6667, 0.8333, 0.4097], ["N", 0.5, 0.0, 0.4097], ["N", 0.6667, 0.3333, 0.4097], ["N", 0.8333, 0.6667, 0.4097], ["N", 0.8333, 0.1667, 0.4097], ["Ga", 0.0, 0.5, 0.3688], ["Ga", 0.1667, 0.8333, 0.3688], ["Ga", 0.0, 0.0, 0.3688], ["Ga", 0.1667, 0.3333, 0.3688], ["Ga", 0.3333, 0.6667, 0.3688], ["Ga", 0.3333, 0.1667, 0.3688], ["Ga", 0.5, 0.5, 0.3688], ["Ga", 0.6667, 0.8333, 0.3688], ["Ga", 0.5, 0.0, 0.3688], ["Ga", 0.6667, 0.3333, 0.3688], ["Ga", 0.8333, 0.6667, 0.3688], ["Ga", 0.8333, 0.1667, 0.3688], ["N", 0.1667, 0.6667, 0.3554], ["N", 0.3333, 1.0, 0.3554], ["N", 0.1667, 0.1667, 0.3554], ["N", 0.3333, 0.5, 0.3554], ["N", 0.5, 0.8333, 0.3554], ["N", 0.5, 0.3333, 0.3554], ["N", 0.6667, 0.6667, 0.3554], ["N", 0.8333, 1.0, 0.3554], ["N", 0.6667, 0.1667, 0.3554], ["N", 0.8333, 0.5, 0.3554], ["N", 0.0, 0.8333, 0.3554], ["N", 1.0, 0.3333, 0.3554], ["H", 0.3333, 1.0, 0.3341], ["H", 0.1667, 0.1667, 0.3341], ["H", 0.3333, 0.5, 0.3341], ["H", 0.5, 0.8333, 0.3341], ["H", 0.6667, 0.6667, 0.3341], ["H", 0.6667, 0.1667, 0.3341], ["H", 0.8333, 0.5, 0.3341], ["H", 0.0, 0.8333, 0.3341], ["H", 1.0, 0.3333, 0.3341], ["Ga", 0.9981, 0.5044, 0.9982], ["Ga", 0.1626, 0.8306, 0.9999], ["Ga", 0.0002, 0.9978, 0.0008], ["Ga", 0.1654, 0.3303, 0.0007], ["Ga", 0.3332, 0.6637, 0.001], ["Ga", 0.3329, 0.1655, 0.9998], ["Ga", 0.5004, 0.501, 0.0016], ["Ga", 0.6672, 0.8344, 0.0014], ["Ga", 0.4972, 0.9955, 0.9985], ["Ga", 0.6665, 0.3318, 0.0001], ["Ga", 0.8278, 0.6652, 0.0012], ["Ga", 0.8307, 0.1645, 0.0008], ["N", 0.1656, 0.6653, 0.0128], ["N", 0.3318, 0.9972, 0.0127], ["N", 0.1667, 0.1656, 0.0138], ["N", 0.3305, 0.4961, 0.0141], ["N", 0.4982, 0.8311, 0.0137], ["N", 0.4997, 0.3323, 0.0131], ["N", 0.6645, 0.6674, 0.0148], ["N", 0.8354, 0.0014, 0.0139], ["N", 0.6633, 0.1626, 0.0133], ["N", 0.8319, 0.4997, 0.0135], ["N", 0.9969, 0.8306, 0.0138], ["N", 0.9986, 0.3355, 0.012], ["Ga", 0.1663, 0.6664, 0.0538], ["Ga", 0.3335, 0.9996, 0.0537], ["Ga", 0.167, 0.1667, 0.0543], ["Ga", 0.3331, 0.4995, 0.0545], ["Ga", 0.4999, 0.8336, 0.0542], ["Ga", 0.5, 0.3329, 0.054], ["Ga", 0.6666, 0.6668, 0.0549], ["Ga", 0.8339, 0.0003, 0.0545], ["Ga", 0.6658, 0.1658, 0.054], ["Ga", 0.8335, 0.4999, 0.0541], ["Ga", 0.9999, 0.8331, 0.0544], ["Ga", 1.0, 0.3343, 0.0536], ["N", 0.0, 0.5, 0.0676], ["N", 0.1667, 0.8333, 0.0676], ["N", 0.0, 0.0, 0.0676], ["N", 0.1667, 0.3333, 0.0676], ["N", 0.3333, 0.6667, 0.0676], ["N", 0.3333, 0.1667, 0.0676], ["N", 0.5, 0.5, 0.0676], ["N", 0.6667, 0.8333, 0.0676], ["N", 0.5, 0.0, 0.0676], ["N", 0.6667, 0.3333, 0.0676], ["N", 0.8333, 0.6667, 0.0676], ["N", 0.8333, 0.1667, 0.0676], ["Ga", 0.0, 0.5, 0.1084], ["Ga", 0.1667, 0.8333, 0.1084], ["Ga", 0.0, 0.0, 0.1084], ["Ga", 0.1667, 0.3333, 0.1084], ["Ga", 0.3333, 0.6667, 0.1084], ["Ga", 0.3333, 0.1667, 0.1084], ["Ga", 0.5, 0.5, 0.1084], ["Ga", 0.6667, 0.8333, 0.1084], ["Ga", 0.5, 0.0, 0.1084], ["Ga", 0.6667, 0.3333, 0.1084], ["Ga", 0.8333, 0.6667, 0.1084], ["Ga", 0.8333, 0.1667, 0.1084], ["N", 0.1667, 0.6667, 0.1218], ["N", 0.3333, 1.0, 0.1218], ["N", 0.1667, 0.1667, 0.1218], ["N", 0.3333, 0.5, 0.1218], ["N", 0.5, 0.8333, 0.1218], ["N", 0.5, 0.3333, 0.1218], ["N", 0.6667, 0.6667, 0.1218], ["N", 0.8333, 1.0, 0.1218], ["N", 0.6667, 0.1667, 0.1218], ["N", 0.8333, 0.5, 0.1218], ["N", 0.0, 0.8333, 0.1218], ["N", 1.0, 0.3333, 0.1218], ["Ga", 0.1667, 0.6667, 0.1626], ["Ga", 0.3333, 1.0, 0.1626], ["Ga", 0.1667, 0.1667, 0.1626], ["Ga", 0.3333, 0.5, 0.1626], ["Ga", 0.5, 0.8333, 0.1626], ["Ga", 0.5, 0.3333, 0.1626], ["Ga", 0.6667, 0.6667, 0.1626], ["Ga", 0.8333, 1.0, 0.1626], ["Ga", 0.6667, 0.1667, 0.1626], ["Ga", 0.8333, 0.5, 0.1626], ["Ga", 0.0, 0.8333, 0.1626], ["Ga", 1.0, 0.3333, 0.1626], ["N", 0.0, 0.5, 0.176], ["N", 0.1667, 0.8333, 0.176], ["N", 0.0, 0.0, 0.176], ["N", 0.1667, 0.3333, 0.176], ["N", 0.3333, 0.6667, 0.176], ["N", 0.3333, 0.1667, 0.176], ["N", 0.5, 0.5, 0.176], ["N", 0.6667, 0.8333, 0.176], ["N", 0.5, 0.0, 0.176], ["N", 0.6667, 0.3333, 0.176], ["N", 0.8333, 0.6667, 0.176], ["N", 0.8333, 0.1667, 0.176], ["Ga", 0.0, 0.5, 0.2168], ["Ga", 0.1667, 0.8333, 0.2168], ["Ga", 0.0, 0.0, 0.2168], ["Ga", 0.1667, 0.3333, 0.2168], ["Ga", 0.3333, 0.6667, 0.2168], ["Ga", 0.3333, 0.1667, 0.2168], ["Ga", 0.5, 0.5, 0.2168], ["Ga", 0.6667, 0.8333, 0.2168], ["Ga", 0.5, 0.0, 0.2168], ["Ga", 0.6667, 0.3333, 0.2168], ["Ga", 0.8333, 0.6667, 0.2168], ["Ga", 0.8333, 0.1667, 0.2168], ["N", 0.1667, 0.6667, 0.2302], ["N", 0.3333, 1.0, 0.2302], ["N", 0.1667, 0.1667, 0.2302], ["N", 0.3333, 0.5, 0.2302], ["N", 0.5, 0.8333, 0.2302], ["N", 0.5, 0.3333, 0.2302], ["N", 0.6667, 0.6667, 0.2302], ["N", 0.8333, 1.0, 0.2302], ["N", 0.6667, 0.1667, 0.2302], ["N", 0.8333, 0.5, 0.2302], ["N", 0.0, 0.8333, 0.2302], ["N", 1.0, 0.3333, 0.2302], ["H", 0.3333, 1.0, 0.2515], ["H", 0.1667, 0.1667, 0.2515], ["H", 0.3333, 0.5, 0.2515], ["H", 0.5, 0.8333, 0.2515], ["H", 0.6667, 0.6667, 0.2515], ["H", 0.6667, 0.1667, 0.2515], ["H", 0.8333, 0.5, 0.2515], ["H", 0.0, 0.8333, 0.2515], ["H", 1.0, 0.3333, 0.2515], ["Sr", 0.2547, 0.2313, 0.7648], ["O", 0.1908, 0.0125, 0.6716], ["O", 0.7988, 0.7108, 0.9108], ["O", 0.1834, 0.8451, 0.6247], ["O", 0.8332, 0.0124, 0.9156], ["Sr", 0.6754, 0.4461, 0.6484], ["Sr", 0.7246, 0.9512, 0.8229], ["O", 0.1383, 0.8222, 0.9614], ["O", 0.9909, 0.3142, 0.916], ["O", 0.8319, 0.4759, 0.9103], ["O", 0.6784, 0.1695, 0.9133], ["O", 0.0561, 0.9633, 0.756], ["Zr", 0.0002, 0.1505, 0.9362], ["O", 0.9776, 0.4802, 0.8583], ["O", 0.0486, 0.7074, 0.6731], ["Zr", 0.1821, 0.0, 0.9375], ["Zr", 0.9377, 0.5532, 0.7032], ["O", 0.0072, 0.1938, 0.748], ["O", 0.6463, 0.2007, 0.8041], ["O", 0.0761, 0.6762, 0.732], ["O", 0.3297, 0.154, 0.9614], ["O", 0.9679, 0.2091, 0.6793], ["Zr", 0.6554, 0.9894, 0.935], ["Zr", 0.5751, 0.8002, 0.7598], ["O", 0.9086, 0.3887, 0.7268], ["Sr", 0.2965, 0.2896, 0.6584], ["O", 0.8452, 0.208, 0.6236], ["Zr", 0.495, 0.2615, 0.814], ["O", 0.3258, 0.6397, 0.9626], ["O", 0.605, 0.2086, 0.7399], ["O", 0.9951, 0.9877, 0.6244], ["Sr", 0.5089, 0.2834, 0.9277], ["Zr", 0.0837, 0.4132, 0.8786], ["Sr", 0.0445, 0.063, 0.7053], ["O", 0.2793, 0.2866, 0.7153], ["Sr", 0.9256, 0.9254, 0.8812], ["O", 0.976, 0.5178, 0.9592], ["Zr", 0.8996, 0.0051, 0.7651], ["O", 0.1683, 0.3224, 0.961], ["O", 0.7107, 0.0249, 0.7736], ["Sr", 0.5943, 0.5979, 0.8108], ["O", 0.5145, 0.0229, 0.624], ["Sr", 0.8827, 0.3047, 0.7733], ["O", 0.1119, 0.9083, 0.8544], ["O", 0.4557, 0.887, 0.7472], ["Sr", 0.7247, 0.1912, 0.6992], ["O", 0.5606, 0.5527, 0.6768], ["O", 0.4494, 0.1262, 0.8505], ["Sr", 0.9152, 0.7022, 0.7623], ["Sr", 0.5346, 0.3926, 0.7247], ["Sr", 0.14, 0.9577, 0.8062], ["O", 0.8567, 0.6753, 0.6259], ["Sr", 0.4609, 0.6625, 0.8744], ["O", 0.8803, 0.8507, 0.6783], ["Zr", 0.1249, 0.2729, 0.8252], ["O", 0.3596, 0.1752, 0.6238], ["O", 0.1131, 0.3914, 0.7959], ["O", 0.3345, 0.8082, 0.8669], ["O", 0.0436, 0.5305, 0.6237], ["O", 0.1254, 0.1135, 0.9118], ["Sr", 0.1419, 0.4078, 0.719], ["O", 0.479, 0.7338, 0.7968], ["Sr", 0.2633, 0.8815, 0.7159], ["Zr", 0.2012, 0.6905, 0.6502], ["Zr", 0.5151, 0.6663, 0.6459], ["O", 0.644, 0.425, 0.8365], ["Zr", 0.3187, 0.4895, 0.9397], ["O", 0.5012, 0.5187, 0.9633], ["Zr", 0.3889, 0.0464, 0.6508], ["O", 0.7546, 0.8028, 0.7828], ["O", 0.4991, 0.4959, 0.624], ["O", 0.9893, 0.2196, 0.8582], ["Zr", 0.833, 0.3341, 0.9369], ["O", 0.0251, 0.6977, 0.8052], ["O", 0.6799, 0.3249, 0.9621], ["O", 0.5187, 0.2076, 0.6748], ["O", 0.7774, 0.9009, 0.7296], ["O", 0.8506, 0.4007, 0.6706], ["O", 0.0234, 0.0121, 0.9623], ["Zr", 0.9958, 0.3532, 0.6492], ["O", 0.239, 0.4618, 0.8497], ["Zr", 0.5407, 0.0739, 0.7692], ["O", 0.1508, 0.3357, 0.6267], ["Zr", 0.6957, 0.7303, 0.702], ["O", 0.7105, 0.7702, 0.85], ["Sr", 0.2088, 0.6315, 0.816], ["O", 0.5475, 0.6426, 0.7347], ["O", 0.6844, 0.8483, 0.9631], ["Zr", 0.6474, 0.6857, 0.9366], ["O", 0.28, 0.231, 0.8182], ["O", 0.6082, 0.8126, 0.6766], ["O", 0.5496, 0.7991, 0.9167], ["O", 0.1534, 0.5225, 0.6753], ["O", 0.2446, 0.5482, 0.9067], ["Sr", 0.3039, 0.7835, 0.9277], ["Sr", 0.8032, 0.9975, 0.6483], ["O", 0.6552, 0.8012, 0.6209], ["Zr", 0.9321, 0.6597, 0.9331], ["O", 0.978, 0.0786, 0.8058], ["Sr", 0.9028, 0.6463, 0.8496], ["O", 0.8318, 0.16, 0.9611], ["O", 0.4813, 0.5183, 0.9129], ["O", 0.3459, 0.86, 0.6715], ["O", 0.804, 0.6664, 0.9628], ["O", 0.3724, 0.0789, 0.7842], ["O", 0.3453, 0.0341, 0.9111], ["O", 0.5053, 0.3832, 0.781], ["Sr", 0.7175, 0.2798, 0.8632], ["O", 0.0828, 0.8119, 0.9101], ["Zr", 0.013, 0.8473, 0.649], ["Zr", 0.2977, 0.9627, 0.871], ["O", 0.7823, 0.5928, 0.7147], ["O", 0.3511, 0.6706, 0.6255], ["O", 0.5014, 0.9729, 0.9604]]}, "structure_after_r2scan": {"lattice_angstrom": [[9.567, 5.524, 0.0], [-9.567, 5.524, 0.0], [0.0, 0.0, 47.909]], "sites_fractional": [["Ga", 0.0079, 0.504, 0.586], ["Ga", 0.1708, 0.836, 0.5857], ["Ga", 0.0027, 0.0012, 0.5865], ["Ga", 0.1668, 0.3344, 0.5886], ["Ga", 0.3369, 0.6669, 0.5861], ["Ga", 0.3355, 0.1655, 0.5866], ["Ga", 0.5014, 0.5004, 0.5854], ["Ga", 0.667, 0.8296, 0.5834], ["Ga", 0.5016, 0.9999, 0.5867], ["Ga", 0.6685, 0.332, 0.5769], ["Ga", 0.8371, 0.6708, 0.5877], ["Ga", 0.8373, 0.1727, 0.5859], ["N", 0.1724, 0.6703, 0.5722], ["N", 0.3364, 0.0013, 0.5721], ["N", 0.1697, 0.1693, 0.5734], ["N", 0.3334, 0.499, 0.5728], ["N", 0.501, 0.8339, 0.5721], ["N", 0.5011, 0.3333, 0.5717], ["N", 0.6704, 0.6637, 0.5715], ["N", 0.8349, 0.0025, 0.573], ["N", 0.6683, 0.1649, 0.5714], ["N", 0.8376, 0.5019, 0.5731], ["N", 0.0029, 0.8342, 0.5724], ["N", 0.0039, 0.3365, 0.5721], ["Ga", 0.1682, 0.6679, 0.5317], ["Ga", 0.3335, 0.0, 0.5318], ["Ga", 0.1668, 0.1675, 0.5325], ["Ga", 0.3321, 0.4995, 0.5321], ["Ga", 0.4993, 0.8331, 0.5316], ["Ga", 0.4975, 0.3332, 0.5307], ["Ga", 0.6675, 0.6659, 0.5314], ["Ga", 0.8342, 0.0007, 0.5319], ["Ga", 0.6667, 0.1636, 0.5306], ["Ga", 0.8367, 0.5033, 0.5312], ["Ga", 0.0006, 0.8338, 0.532], ["Ga", 0.0014, 0.3339, 0.5319], ["N", 0.0, 0.5, 0.5181], ["N", 0.1667, 0.8333, 0.5181], ["N", 0.0, 0.0, 0.5181], ["N", 0.1667, 0.3333, 0.5181], ["N", 0.3333, 0.6667, 0.5181], ["N", 0.3333, 0.1667, 0.5181], ["N", 0.5, 0.5, 0.5181], ["N", 0.6667, 0.8333, 0.5181], ["N", 0.5, 0.0, 0.5181], ["N", 0.6667, 0.3333, 0.5181], ["N", 0.8333, 0.6667, 0.5181], ["N", 0.8333, 0.1667, 0.5181], ["Ga", 0.0, 0.5, 0.4772], ["Ga", 0.1667, 0.8333, 0.4772], ["Ga", 0.0, 0.0, 0.4772], ["Ga", 0.1667, 0.3333, 0.4772], ["Ga", 0.3333, 0.6667, 0.4772], ["Ga", 0.3333, 0.1667, 0.4772], ["Ga", 0.5, 0.5, 0.4772], ["Ga", 0.6667, 0.8333, 0.4772], ["Ga", 0.5, 0.0, 0.4772], ["Ga", 0.6667, 0.3333, 0.4772], ["Ga", 0.8333, 0.6667, 0.4772], ["Ga", 0.8333, 0.1667, 0.4772], ["N", 0.1667, 0.6667, 0.4639], ["N", 0.3333, 1.0, 0.4639], ["N", 0.1667, 0.1667, 0.4639], ["N", 0.3333, 0.5, 0.4639], ["N", 0.5, 0.8333, 0.4639], ["N", 0.5, 0.3333, 0.4639], ["N", 0.6667, 0.6667, 0.4639], ["N", 0.8333, 1.0, 0.4639], ["N", 0.6667, 0.1667, 0.4639], ["N", 0.8333, 0.5, 0.4639], ["N", 0.0, 0.8333, 0.4639], ["N", 1.0, 0.3333, 0.4639], ["Ga", 0.1667, 0.6667, 0.423], ["Ga", 0.3333, 1.0, 0.423], ["Ga", 0.1667, 0.1667, 0.423], ["Ga", 0.3333, 0.5, 0.423], ["Ga", 0.5, 0.8333, 0.423], ["Ga", 0.5, 0.3333, 0.423], ["Ga", 0.6667, 0.6667, 0.423], ["Ga", 0.8333, 1.0, 0.423], ["Ga", 0.6667, 0.1667, 0.423], ["Ga", 0.8333, 0.5, 0.423], ["Ga", 0.0, 0.8333, 0.423], ["Ga", 1.0, 0.3333, 0.423], ["N", 0.0, 0.5, 0.4097], ["N", 0.1667, 0.8333, 0.4097], ["N", 0.0, 0.0, 0.4097], ["N", 0.1667, 0.3333, 0.4097], ["N", 0.3333, 0.6667, 0.4097], ["N", 0.3333, 0.1667, 0.4097], ["N", 0.5, 0.5, 0.4097], ["N", 0.6667, 0.8333, 0.4097], ["N", 0.5, 0.0, 0.4097], ["N", 0.6667, 0.3333, 0.4097], ["N", 0.8333, 0.6667, 0.4097], ["N", 0.8333, 0.1667, 0.4097], ["Ga", 0.0, 0.5, 0.3688], ["Ga", 0.1667, 0.8333, 0.3688], ["Ga", 0.0, 0.0, 0.3688], ["Ga", 0.1667, 0.3333, 0.3688], ["Ga", 0.3333, 0.6667, 0.3688], ["Ga", 0.3333, 0.1667, 0.3688], ["Ga", 0.5, 0.5, 0.3688], ["Ga", 0.6667, 0.8333, 0.3688], ["Ga", 0.5, 0.0, 0.3688], ["Ga", 0.6667, 0.3333, 0.3688], ["Ga", 0.8333, 0.6667, 0.3688], ["Ga", 0.8333, 0.1667, 0.3688], ["N", 0.1667, 0.6667, 0.3554], ["N", 0.3333, 1.0, 0.3554], ["N", 0.1667, 0.1667, 0.3554], ["N", 0.3333, 0.5, 0.3554], ["N", 0.5, 0.8333, 0.3554], ["N", 0.5, 0.3333, 0.3554], ["N", 0.6667, 0.6667, 0.3554], ["N", 0.8333, 1.0, 0.3554], ["N", 0.6667, 0.1667, 0.3554], ["N", 0.8333, 0.5, 0.3554], ["N", 0.0, 0.8333, 0.3554], ["N", 1.0, 0.3333, 0.3554], ["H", 0.3333, 1.0, 0.3341], ["H", 0.1667, 0.1667, 0.3341], ["H", 0.3333, 0.5, 0.3341], ["H", 0.5, 0.8333, 0.3341], ["H", 0.6667, 0.6667, 0.3341], ["H", 0.6667, 0.1667, 0.3341], ["H", 0.8333, 0.5, 0.3341], ["H", 0.0, 0.8333, 0.3341], ["H", 1.0, 0.3333, 0.3341], ["Ga", 0.9972, 0.505, 0.998], ["Ga", 0.1615, 0.8317, 0.9999], ["Ga", 0.9996, 0.9983, 0.0008], ["Ga", 0.1645, 0.3304, 0.0006], ["Ga", 0.332, 0.664, 0.001], ["Ga", 0.3325, 0.1665, 0.9993], ["Ga", 0.5002, 0.5027, 0.0016], ["Ga", 0.6662, 0.8347, 0.001], ["Ga", 0.4958, 0.9956, 0.9985], ["Ga", 0.6654, 0.3319, 0.9997], ["Ga", 0.8268, 0.6656, 0.0007], ["Ga", 0.8295, 0.1651, 0.0007], ["N", 0.1646, 0.6663, 0.0128], ["N", 0.3309, 0.9983, 0.0126], ["N", 0.1666, 0.166, 0.0137], ["N", 0.3296, 0.4963, 0.0142], ["N", 0.4976, 0.8314, 0.0136], ["N", 0.4991, 0.3333, 0.0128], ["N", 0.6648, 0.6688, 0.0147], ["N", 0.8345, 0.0019, 0.0137], ["N", 0.6622, 0.163, 0.0132], ["N", 0.8308, 0.5003, 0.0133], ["N", 0.9956, 0.8308, 0.0138], ["N", 0.998, 0.3363, 0.0119], ["Ga", 0.166, 0.6665, 0.0538], ["Ga", 0.3334, 0.9998, 0.0536], ["Ga", 0.1671, 0.1667, 0.0542], ["Ga", 0.3328, 0.4994, 0.0545], ["Ga", 0.4998, 0.8335, 0.0541], ["Ga", 0.4999, 0.333, 0.0538], ["Ga", 0.6668, 0.6672, 0.0548], ["Ga", 0.8337, 0.0003, 0.0543], ["Ga", 0.6655, 0.1658, 0.0539], ["Ga", 0.8332, 0.5, 0.0539], ["Ga", 0.9994, 0.8329, 0.0543], ["Ga", 0.9999, 0.3344, 0.0535], ["N", 0.0, 0.5, 0.0676], ["N", 0.1667, 0.8333, 0.0676], ["N", 0.0, 0.0, 0.0676], ["N", 0.1667, 0.3333, 0.0676], ["N", 0.3333, 0.6667, 0.0676], ["N", 0.3333, 0.1667, 0.0676], ["N", 0.5, 0.5, 0.0676], ["N", 0.6667, 0.8333, 0.0676], ["N", 0.5, 0.0, 0.0676], ["N", 0.6667, 0.3333, 0.0676], ["N", 0.8333, 0.6667, 0.0676], ["N", 0.8333, 0.1667, 0.0676], ["Ga", 0.0, 0.5, 0.1084], ["Ga", 0.1667, 0.8333, 0.1084], ["Ga", 0.0, 0.0, 0.1084], ["Ga", 0.1667, 0.3333, 0.1084], ["Ga", 0.3333, 0.6667, 0.1084], ["Ga", 0.3333, 0.1667, 0.1084], ["Ga", 0.5, 0.5, 0.1084], ["Ga", 0.6667, 0.8333, 0.1084], ["Ga", 0.5, 0.0, 0.1084], ["Ga", 0.6667, 0.3333, 0.1084], ["Ga", 0.8333, 0.6667, 0.1084], ["Ga", 0.8333, 0.1667, 0.1084], ["N", 0.1667, 0.6667, 0.1218], ["N", 0.3333, 1.0, 0.1218], ["N", 0.1667, 0.1667, 0.1218], ["N", 0.3333, 0.5, 0.1218], ["N", 0.5, 0.8333, 0.1218], ["N", 0.5, 0.3333, 0.1218], ["N", 0.6667, 0.6667, 0.1218], ["N", 0.8333, 1.0, 0.1218], ["N", 0.6667, 0.1667, 0.1218], ["N", 0.8333, 0.5, 0.1218], ["N", 0.0, 0.8333, 0.1218], ["N", 1.0, 0.3333, 0.1218], ["Ga", 0.1667, 0.6667, 0.1626], ["Ga", 0.3333, 1.0, 0.1626], ["Ga", 0.1667, 0.1667, 0.1626], ["Ga", 0.3333, 0.5, 0.1626], ["Ga", 0.5, 0.8333, 0.1626], ["Ga", 0.5, 0.3333, 0.1626], ["Ga", 0.6667, 0.6667, 0.1626], ["Ga", 0.8333, 1.0, 0.1626], ["Ga", 0.6667, 0.1667, 0.1626], ["Ga", 0.8333, 0.5, 0.1626], ["Ga", 0.0, 0.8333, 0.1626], ["Ga", 1.0, 0.3333, 0.1626], ["N", 0.0, 0.5, 0.176], ["N", 0.1667, 0.8333, 0.176], ["N", 0.0, 0.0, 0.176], ["N", 0.1667, 0.3333, 0.176], ["N", 0.3333, 0.6667, 0.176], ["N", 0.3333, 0.1667, 0.176], ["N", 0.5, 0.5, 0.176], ["N", 0.6667, 0.8333, 0.176], ["N", 0.5, 0.0, 0.176], ["N", 0.6667, 0.3333, 0.176], ["N", 0.8333, 0.6667, 0.176], ["N", 0.8333, 0.1667, 0.176], ["Ga", 0.0, 0.5, 0.2168], ["Ga", 0.1667, 0.8333, 0.2168], ["Ga", 0.0, 0.0, 0.2168], ["Ga", 0.1667, 0.3333, 0.2168], ["Ga", 0.3333, 0.6667, 0.2168], ["Ga", 0.3333, 0.1667, 0.2168], ["Ga", 0.5, 0.5, 0.2168], ["Ga", 0.6667, 0.8333, 0.2168], ["Ga", 0.5, 0.0, 0.2168], ["Ga", 0.6667, 0.3333, 0.2168], ["Ga", 0.8333, 0.6667, 0.2168], ["Ga", 0.8333, 0.1667, 0.2168], ["N", 0.1667, 0.6667, 0.2302], ["N", 0.3333, 1.0, 0.2302], ["N", 0.1667, 0.1667, 0.2302], ["N", 0.3333, 0.5, 0.2302], ["N", 0.5, 0.8333, 0.2302], ["N", 0.5, 0.3333, 0.2302], ["N", 0.6667, 0.6667, 0.2302], ["N", 0.8333, 1.0, 0.2302], ["N", 0.6667, 0.1667, 0.2302], ["N", 0.8333, 0.5, 0.2302], ["N", 0.0, 0.8333, 0.2302], ["N", 1.0, 0.3333, 0.2302], ["H", 0.3333, 1.0, 0.2515], ["H", 0.1667, 0.1667, 0.2515], ["H", 0.3333, 0.5, 0.2515], ["H", 0.5, 0.8333, 0.2515], ["H", 0.6667, 0.6667, 0.2515], ["H", 0.6667, 0.1667, 0.2515], ["H", 0.8333, 0.5, 0.2515], ["H", 0.0, 0.8333, 0.2515], ["H", 1.0, 0.3333, 0.2515], ["Sr", 0.2489, 0.2094, 0.7637], ["O", 0.1859, 0.0047, 0.6712], ["O", 0.809, 0.7237, 0.9102], ["O", 0.1807, 0.8394, 0.6246], ["O", 0.8274, 0.0116, 0.9163], ["Sr", 0.6697, 0.4381, 0.6488], ["Sr", 0.688, 0.9274, 0.8209], ["O", 0.1368, 0.8249, 0.9615], ["O", 0.9873, 0.3122, 0.9166], ["O", 0.8336, 0.4811, 0.9107], ["O", 0.6774, 0.1713, 0.9127], ["O", 0.0473, 0.951, 0.7578], ["Zr", 0.9964, 0.1481, 0.9366], ["O", 0.9741, 0.4789, 0.8588], ["O", 0.0423, 0.6995, 0.6725], ["Zr", 0.183, 0.0019, 0.9371], ["Zr", 0.9362, 0.5457, 0.7028], ["O", 0.0017, 0.1815, 0.7489], ["O", 0.623, 0.1677, 0.8076], ["O", 0.0699, 0.6712, 0.7317], ["O", 0.3297, 0.1565, 0.9607], ["O", 0.9694, 0.2033, 0.6791], ["Zr", 0.6503, 0.9903, 0.9349], ["Zr", 0.5717, 0.792, 0.7579], ["O", 0.9086, 0.3809, 0.7258], ["Sr", 0.2854, 0.2763, 0.6592], ["O", 0.8416, 0.1998, 0.6237], ["Zr", 0.4731, 0.2383, 0.8147], ["O", 0.3204, 0.6363, 0.9629], ["O", 0.6124, 0.2063, 0.7421], ["O", 0.9922, 0.983, 0.6244], ["Sr", 0.5097, 0.2804, 0.9257], ["Zr", 0.0801, 0.4105, 0.8793], ["Sr", 0.0352, 0.0493, 0.7063], ["O", 0.2726, 0.2717, 0.7144], ["Sr", 0.9055, 0.941, 0.8773], ["O", 0.9744, 0.5186, 0.9592], ["Zr", 0.8919, 0.9931, 0.7669], ["O", 0.1677, 0.3212, 0.961], ["O", 0.7037, 0.0148, 0.7727], ["Sr", 0.5788, 0.5813, 0.8093], ["O", 0.5102, 0.0158, 0.6242], ["Sr", 0.8673, 0.2885, 0.7715], ["O", 0.0691, 0.8827, 0.8563], ["O", 0.4544, 0.8824, 0.7453], ["Sr", 0.7184, 0.1837, 0.6997], ["O", 0.5546, 0.5432, 0.6765], ["O", 0.3688, 0.0744, 0.8441], ["Sr", 0.9079, 0.6922, 0.7628], ["Sr", 0.5293, 0.382, 0.725], ["Sr", 0.1335, 0.9492, 0.8091], ["O", 0.8527, 0.6698, 0.6257], ["Sr", 0.4508, 0.6514, 0.8741], ["O", 0.8761, 0.8427, 0.678], ["Zr", 0.1062, 0.2642, 0.8249], ["O", 0.3599, 0.1718, 0.6241], ["O", 0.0813, 0.3826, 0.7982], ["O", 0.3013, 0.7833, 0.8664], ["O", 0.039, 0.5236, 0.6237], ["O", 0.1168, 0.1075, 0.9115], ["Sr", 0.1358, 0.3927, 0.7186], ["O", 0.478, 0.7298, 0.7951], ["Sr", 0.2608, 0.8759, 0.7164], ["Zr", 0.1957, 0.6831, 0.6504], ["Zr", 0.5109, 0.659, 0.6457], ["O", 0.6189, 0.3926, 0.8388], ["Zr", 0.3214, 0.4886, 0.9405], ["O", 0.5028, 0.5257, 0.9635], ["Zr", 0.3842, 0.0379, 0.6511], ["O", 0.7447, 0.789, 0.7822], ["O", 0.4985, 0.4925, 0.6235], ["O", 0.9743, 0.2149, 0.8595], ["Zr", 0.8313, 0.3355, 0.9368], ["O", 0.0016, 0.6864, 0.8072], ["O", 0.6764, 0.3234, 0.9618], ["O", 0.513, 0.1942, 0.676], ["O", 0.7721, 0.888, 0.7298], ["O", 0.8442, 0.3902, 0.6702], ["O", 0.0218, 0.0118, 0.9624], ["Zr", 0.9907, 0.3462, 0.6493], ["O", 0.228, 0.4496, 0.8499], ["Zr", 0.5309, 0.0605, 0.7694], ["O", 0.1483, 0.3317, 0.6267], ["Zr", 0.6908, 0.7184, 0.7017], ["O", 0.6866, 0.7537, 0.8493], ["Sr", 0.1739, 0.6175, 0.8195], ["O", 0.5413, 0.6292, 0.7341], ["O", 0.6794, 0.848, 0.9628], ["Zr", 0.6507, 0.69, 0.9355], ["O", 0.2626, 0.2277, 0.8156], ["O", 0.6043, 0.8026, 0.6766], ["O", 0.546, 0.8019, 0.9157], ["O", 0.1454, 0.5157, 0.6756], ["O", 0.2435, 0.5401, 0.9073], ["Sr", 0.3011, 0.7779, 0.9278], ["Sr", 0.7992, 0.9901, 0.6489], ["O", 0.6515, 0.7968, 0.6209], ["Zr", 0.9343, 0.6636, 0.9328], ["O", 0.9565, 0.0643, 0.8079], ["Sr", 0.875, 0.6365, 0.853], ["O", 0.8294, 0.1618, 0.9613], ["O", 0.488, 0.5224, 0.913], ["O", 0.3402, 0.8515, 0.6715], ["O", 0.8022, 0.6664, 0.9623], ["O", 0.3588, 0.0649, 0.7812], ["O", 0.3415, 0.0369, 0.9097], ["O", 0.4987, 0.3653, 0.7812], ["Sr", 0.7314, 0.2695, 0.8594], ["O", 0.0958, 0.8069, 0.9098], ["Zr", 0.0092, 0.8412, 0.6489], ["Zr", 0.2544, 0.9307, 0.8725], ["O", 0.7765, 0.5797, 0.7136], ["O", 0.3468, 0.6652, 0.6256], ["O", 0.4965, 0.9724, 0.9604]]}, "definitions": "The barrier for holes is the channel's valence edge less the insulator's, and that for electrons is the insulator's conduction edge less the channel's. By our own rule, the glass's valence edge passes over one filled level for every 20 anions, which in oxides usually puts it 0.2 to 0.7 eV under the highest, and with nitrogen can put it further. Its conduction edge passes over up to as many empty levels that are spread over fewer than ten atoms.", "run_times": ["r²SCAN and HSE06 on the channel's crystal (4 atoms): 11 s on 16 vCPUs (Intel Xeon).", "melt, quench and vibrations of the glass with PET-MAD, 6 runs (100 atoms): 1,918 to 2,003 s each on 4 vCPUs (AMD EPYC).", "r²SCAN relaxation of the glass in the DFT code, 6 runs (100 atoms): 253 to 902 s each on 16 vCPUs (AMD EPYC, Intel Xeon).", "levels of the glass in the DFT code, once with HSE06 and twice with dielectric-dependent PBE0, 6 runs (100 atoms): 263 to 706 s each on 16 vCPUs (AMD EPYC, Intel Xeon).", "melt and quench of the insulator on the channel with PET-MAD, 10 runs (282 atoms): 787 to 1,663 s each on 16 vCPUs (AMD EPYC, Intel Xeon).", "r²SCAN relaxation of the stack in the DFT code, 10 runs (372 atoms): 418 to 1,068 s each on 16 vCPUs (AMD EPYC, Intel Xeon)."]}